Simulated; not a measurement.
{"property": "cleavage", "host": "Ti", "host_structure": "hcp", "plane": "(1 1 -2 0)", "series": ["The cleavage of hcp Ti", "The cleavage of hcp crystals on (1 1 -2 0)"], "definition": "The work of separation is the energy to part the crystal at a cut, per unit area, and so is the sum of the two new faces' energies. The rigid one moves the two sides apart with no atom relaxed, and the traction is its slope with the opening. The cut is the one with the lowest relaxed work that was found in the plane's own cell, and the lowest work also counts any wider cell that was searched. Griffith's toughness is the stress intensity at which a sharp mode-I crack on this plane releases the lowest work, by anisotropic elasticity in plane strain. It is given as a range over the directions of the crack's front. It leaves out lattice trapping and plastic flow, so a ductile metal's real toughness is far higher. The z axis is the plane's normal, so a slab's upper face is (1 1 -2 0).", "method": "r²SCAN in VASP 6.6.1 (a patched build), on 22 atoms that are 16.1 Å thick, in a cell of 4.64 × 5.09 Å, with about 12.5 Å of vacuum once they're apart. The learned potential PET-MAD ranked 2 cuts of the plane's own cell, and searched the lowest for other forms, in 64 relaxations from shakes and bursts of heat. It searched 3 doubled cells likewise, for reconstructions and stepped cuts, in 257 more. r²SCAN then relaxed the starts that are listed, and every value and structure here is DFT's. No atom was added or removed, and a reconstruction of a longer period would be missed. Proposed forms in which a layer peels off, or a whole dense plane of a clean face slides onto other sites, were left out, since in a metastable crystal they begin another phase. The slab's middle, with 6 of its atoms, was held as in the crystal. The rest was relaxed on 48 k-points, and the energy is on 144 k-points, with Methfessel–Paxton smearing of 0.16 eV and, where its faces differ, a dipole correction. A relaxation had that only if the slab has a gap and its two vacuum levels differ by over 1 eV. The closed cell has the same points in the plane, and its cut was opened by lengthening its third vector, with fewer points along that as it opens, which can move the curve's tail by up to 3% of the work. All values are from plane waves to 600 eV and the PAW dataset Ti_sv_GW. Stresses were corrected for the basis's Pulay stress. Moments, parallel on each face, were tried on any d elements among the atoms that lose bonds. A magnetic state is given if it's over 4 meV lower, so where moments are just setting in, a traction can be too high by a few per cent of the peak. PBEsol, RPBE and r²SCAN+rVV10 repeated the key energies, and the traction at r²SCAN's peak, as single points on its structures, strained to their own lattices, but for r²SCAN+rVV10, which is on r²SCAN's. The other functionals had the starting moments of r²SCAN's magnetic states, and tried no others. Bader's charges aren't given, since this crystal's density seems to have maxima between its atoms, each of which critic2 gives to one neighbour by chance. Neighbours are listed out to 3.50 Å, or to 1.22 times the nearest one's distance if that is more, and gaps are those on the k-mesh. There is no spin–orbit coupling, zero-point motion or temperature.", "known_errors": "The main method missed its check against published measurements, most of them taken from abstracts or at second hand: Griffith's toughness was off by 64% (1.3 MPa√m) at the median of 12 measured planes of metallic crystals, and too low in 9, as plastic flow adds to the real one, and the order was right in 60% of the pairs whose measurements differ by over 30%. The plane of lowest toughness was one that is seen to cleave most readily in 36 of 47 crystals. In a sample of planes, a finer k-mesh or a thicker slab moved the work by under 1%, but by 3% where a face reconstructs deeply. Single points in a second code, our DFT code, on the same structures gave most works within 2%, and all within about 4%. With dispersion a slab still attracts its images: twice the vacuum raised such functionals' works by up to 0.013 J/m², which is 3% of a layered crystal's. A harder search of the wider cells was then added wherever a wider form competes, except in metallic elements, but such a plane may have a still lower one. The traction is that of the cut of the lowest rigid work, and on the learned potential another cut's peak is over 10% lower in 4% of planes.", "doubts": ["Some of these results are doubtful; see the notes after them."], "rigid_work_of_separation_J_per_m2": {"r2SCAN": 4.19, "PBEsol": 4.52, "RPBE": 3.79, "r2SCAN+rVV10": 4.6}, "relaxed_work_of_separation_J_per_m2": {"r2SCAN": 4.05, "PBEsol": 4.18, "RPBE": 3.5, "r2SCAN+rVV10": 4.44}, "agreement_on_the_lowest_work": "The methods span 0.94 J/m², or 23% of their mean size.", "agreement_on_the_traction": "The methods span 3.4 GPa, or 17% of their mean size.", "opening_at_the_peak_r2SCAN_ang": 0.65, "Griffith_toughness_r2SCAN_MPa_sqrt_m": [0.78, 0.8], "stiffness_along_the_normal_r2SCAN_GPa": 190, "cut": {"bonds_broken_in_the_cell": "4 Ti–Ti of 2.87 Å, 8 Ti–Ti of 2.94 Å", "outermost_atoms": "2 Ti on both faces", "gap_between_its_atomic_planes_ang": 1.47, "bonds_broken_per_nm2": 50.9, "rigid_work_per_broken_bond_r2SCAN_eV": 0.51}, "perfect_crystal_r2SCAN": {"space_group": "P6_3/mmc (194)", "conventional_cell_to_which_the_indices_refer": {"a_ang": 2.936, "c_ang": 4.638, "gamma": 120.0}, "atoms": [{"element": "Ti", "neighbours_ang": "6 Ti at 2.872, 6 Ti at 2.936"}]}, "rigid_opening_r2SCAN": {"columns": ["opening_ang", "energy_J_per_m2", "traction_GPa", "largest_moment_muB"], "rows": ["0 | 0.0 | 0.0 | –", "0.15 | 0.08 | 9.79 | –", "0.3 | 0.277 | 15.5 | –", "0.65 | 0.934 | 20.9 | –", "0.8 | 1.192 | 19.1 | 0.46", "1.05 | 1.669 | 18.7 | 0.58", "1.4 | 2.286 | 15.9 | 0.73", "1.9 | 2.97 | 11.5 | 0.85", "2.6 | 3.598 | 6.38 | 0.9", "3.6 | 4.003 | 2.19 | 0.9", "apart | 4.194 | – | 0.88"]}, "starts_on_the_coarser_mesh_r2SCAN": [{"start": "the rigid cut", "work_J_per_m2": 4.05, "ended": "as the one given"}, {"start": "the rigid cut", "cut": {"bonds_broken_in_the_cell": "6 Ti–Ti of 2.87 Å, 8 Ti–Ti of 2.94 Å", "outermost_atoms": "1 Ti on both faces", "shape": "it shares one atomic plane's atoms between the sides"}, "work_J_per_m2": 5.49}, {"start": "a shake of the best", "work_J_per_m2": 4.05}], "relaxed_slab_r2SCAN": {"work_function_eV": 3.2, "outermost_atoms_of_either_face": [{"element": "Ti", "depth_ang": 0.0, "moved_outwards_ang": -0.13, "moved_sideways_ang": 0.18, "neighbours_ang": "1 Ti at 2.707, 2 Ti at 2.796, 1 Ti at 2.815, 3 Ti at 3.101"}, {"element": "Ti", "depth_ang": 1.4, "moved_outwards_ang": -0.05, "moved_sideways_ang": 0.04, "neighbours_ang": "1 Ti at 2.707, 2 Ti at 2.796, 2 Ti at 2.827, 2 Ti at 2.855, 1 Ti at 2.868, 1 Ti at 2.885, 1 Ti at 2.950, 1 Ti at 3.097"}], "structure": {"cell_ang": [[4.638, 0.0, 0.0], [0.0, 5.085, 0.0], [0.0, 0.0, 27.2]], "atoms_ang": ["Ti -1.159 1.031 6.378", "Ti -3.478 -1.031 6.378", "Ti -1.159 3.351 7.773", "Ti -3.478 1.735 7.773", "Ti -1.159 5.940 9.187", "Ti -3.478 4.230 9.187", "Ti -1.159 8.482 10.657", "Ti -3.478 6.773 10.657", "Ti -1.159 11.018 12.122", "Ti -3.478 9.323 12.122", "Ti -1.159 13.561 13.590", "Ti -3.478 11.866 13.590", "Ti -1.159 16.103 15.058", "Ti -3.478 14.408 15.058", "Ti -1.159 18.653 16.523", "Ti -3.478 16.944 16.523", "Ti -1.159 21.196 17.993", "Ti -3.478 19.486 17.993", "Ti -1.159 23.692 19.407", "Ti -3.478 22.075 19.407", "Ti -1.159 26.457 20.802", "Ti -3.478 24.396 20.802"]}}, "notes_on_the_results": {"doubts": ["A trial of moments didn't converge, so a lower magnetic state may have been missed.", "From either of two starts, a single point for PBEsol's value kept under half the moments of the state that it repeats, so it may be another magnetic state's.", "In r²SCAN this structure is unstable, or nearly so, even with no load: its lowest phonon is 0.85i THz at q = (0.667, -0.333, 0.5), and its stiffness's least eigenvalue 52 GPa. So the values are those of a crystal that may distort only as far as its cell and symmetry allow.", "r²SCAN gave the host's atoms at the faces moments of up to 0.88 μB, though the crystal isn't a magnet. It tends to overstate metals' magnetism.", "Real hcp Ti is stable, but its calculated phonon at H is slightly imaginary. "]}, "run_times": ["r²SCAN relaxation of the crystal, in VASP (2 atoms): 612 s on 16 vCPUs (AMD EPYC).", "a search of cuts and their faces on the learned potential PET-MAD (22 atoms): 157 s on 16 vCPUs (AMD EPYC).", "r²SCAN relaxation of a slab, in VASP, 2 runs (22 atoms): 2,233 to 2,722 s each on 32 vCPUs (AMD EPYC, Intel Xeon).", "r²SCAN trial of moments, in VASP (22 atoms): 2,709 s on 32 vCPUs (AMD EPYC).", "r²SCAN relaxation of a slab, from a shake, in VASP (22 atoms): 2,795 s on 32 vCPUs (AMD EPYC).", "r²SCAN single point of a slab, in VASP, 4 runs (22 atoms): 775 to 24,615 s each on 32 vCPUs (AMD EPYC).", "r²SCAN single point of the closed cell, in VASP (22 atoms): 2,831 s on 32 vCPUs (AMD EPYC).", "r²SCAN single point of a partly opened cut, in VASP, 9 runs (22 atoms): 2,228 to 28,821 s each on 32 vCPUs (AMD EPYC, Intel Xeon).", "a single point, in VASP, with no result as it passed its time limit, 2 runs: 36,004 s each on 32 vCPUs (AMD EPYC, Intel Xeon).", "PBEsol relaxation of the crystal, in VASP (2 atoms): 144 s on 16 vCPUs (AMD EPYC).", "PBEsol single point of the closed cell, in VASP (22 atoms): 1,924 s on 32 vCPUs (AMD EPYC).", "PBEsol single point of a slab, in VASP, 3 runs (22 atoms): 1,142 to 3,503 s each on 32 vCPUs (AMD EPYC, Intel Xeon).", "PBEsol single point of a partly opened cut, in VASP (22 atoms): 2,195 s on 32 vCPUs (AMD EPYC).", "RPBE relaxation of the crystal, in VASP (2 atoms): 90 s on 16 vCPUs (AMD EPYC).", "RPBE single point of the closed cell, in VASP (22 atoms): 1,813 s on 32 vCPUs (Intel Xeon).", "RPBE single point of a slab, in VASP, 3 runs (22 atoms): 1,087 to 4,152 s each on 32 vCPUs (AMD EPYC).", "RPBE single point of a partly opened cut, in VASP (22 atoms): 2,887 s on 32 vCPUs (AMD EPYC).", "r²SCAN+rVV10 single point of the closed cell, in VASP (22 atoms): 2,068 s on 32 vCPUs (Intel Xeon).", "r²SCAN+rVV10 single point of a slab, in VASP, 2 runs (22 atoms): 1,660 to 5,207 s each on 32 vCPUs (AMD EPYC).", "r²SCAN+rVV10 single point of a partly opened cut, in VASP (22 atoms): 2,256 s on 32 vCPUs (AMD EPYC).", "a search of faces in a wider cell on the learned potential PET-MAD, 3 runs (44 atoms): 392 to 506 s each on 16 vCPUs (AMD EPYC).", "r²SCAN phonons and stiffness of the unstrained crystal, in VASP (36 atoms): 7,908 s on 32 vCPUs (AMD EPYC)."]}